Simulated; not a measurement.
{"formula": "Rb3LiPtO4", "space_group": "C2/c", "property": "band gap", "method": {"name": "HSE06, without phonons or spin–orbit coupling", "program": "dft", "known_error": "In our one test on a magnet of a 4d or 5d metal HSE06's gap was about 2 eV wider than the measured one, and in 44 magnetic insulators of 3d metals it missed by 0.7 eV on average."}, "notes": ["Spin–orbit coupling, which is left out, may change this gap.", "Coordinates of k are in the reciprocal axes of the conventional cell.", "The remaining notes are on the crystal's structure and ground state.", "The magnetic orders were compared without spin–orbit coupling, which is strong on Pt, and can change which is lowest.", "r²SCAN can choose the wrong magnetic order, or give one to a crystal that really has none."], "caution": "Some of these results are doubtful; see the notes after them.", "structure": {"cell": {"a": 10.89, "b": 10.127, "c": 6.081, "beta": 105.13}, "sites": [["Rb", "4e", 0, 0.0921, 0.25], ["Rb", "8f", 0.1607, 0.4089, 0.4838], ["Li", "4e", 0, 0.7738, 0.25], ["Pt", "4c", 0.25, 0.25, 0], ["O", "8f", 0.0931, 0.3223, 0.0202], ["O", "8f", 0.1544, 0.1406, 0.7394]], "relaxed_in": "r²SCAN", "starting_structure": "a guess, made by putting other elements into another crystal's structure, and relaxing or resizing it with learned potentials"}, "values": {"band_gap_eV": 1.53, "gap_type": "direct", "valence_top_at": "Γ", "conduction_bottom_at": "Γ", "least_direct_gap_eV": 1.53, "band_gap_with_spin_orbit_eV": null, "sizes_of_the_largest_moments_within_atomic_spheres_μB": {"Pt": 0.73, "O": 0.35}}, "ground_state": {"method": "r²SCAN", "program": "dft", "energy_above_hull_meV_per_atom": 0, "band_gap_eV": 0.32, "band_gap_with_spin_orbit_eV": 0.41, "magnetic_order": "antiferromagnetic", "kind_of_order_is_decided_in_this_method": false}, "notes_on_the_results": {"notes": ["The valence bands are as high at the zone-boundary point k = (0.5, 0.5, 0), to within 0.01 eV.", "HSE06 can hold up moments and open a false gap in a compound of a 4d or 5d metal that is really a metal, as many ruthenates and molybdates are.", "HSE06 with spin–orbit coupling isn't set up here for magnets. The change that the coupling makes in r²SCAN would leave a gap of 1.61 eV, but what it does to this partly filled shell there needn't hold in HSE06.", "The remaining notes are on the crystal's structure and ground state.", "The magnetic order is undecided, since the lowest states are too close to rank with confidence.", "The gap depends on the order: in r²SCAN and on the same k-points, another state, with a net moment of 2.0 μB per formula unit, has a gap that is 0.16 eV narrower."]}, "run_times": {"this_property": ["HSE06 single point with band energies (18 atoms, 24 k-points, bands at 6 k-points, spin-polarised): 40 s on 16 vCPUs (AMD EPYC)."]}}